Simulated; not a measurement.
{"formula": "Pd6Pt5In", "space_group": "Cmmm", "property": "Bader charges", "method": {"name": "r²SCAN, with Bader's analysis of the density", "program": "our DFT code", "known_error": "In our tests on over 100 crystals, our DFT code's and VASP's mean charges of an element differed by 0.01 e in the median, and by about 0.3 e at most, in perchlorates, where our DFT code's match a calculation with all the electrons."}, "notes": ["Sites are numbered by element in the order of the structure's list, and are given only where an element's atoms differ by 0.05 e or more.", "A Bader charge is not an oxidation state: in a salt it's usually smaller, and in an alloy it also counts how the atoms share the space.", "Our own script averages the atoms' charges, and gives any maximum of the density on a bond between two like atoms of a non-metal or metalloid to those atoms.", "Electrons between the atoms, as in an electride, count as an atom's unless the density has a maximum there.", "The values leave out spin–orbit coupling."], "values": {"mean_charges_e": {"Pd": 0.03, "Pt": -0.23, "In": 1.0}, "charges_of_unlike_sites_e": {"Pd1": -0.01, "Pd2": 0.05, "Pt1": -0.15, "Pt2": -0.16, "Pt3": -0.34}, "mean_basin_volumes_Å3": {"Pd": 14.5, "Pt": 16.8, "In": 13.3}}, "structure": {"cell": {"a": 3.966, "b": 11.846, "c": 7.849}, "sites": [["Pd", "4k", 0, 0, 0.2507], ["Pd", "8n", 0, 0.3322, 0.2489], ["Pt", "2b", 0.5, 0, 0], ["Pt", "4i", 0, 0.1644, 0], ["Pt", "4j", 0, 0.1677, 0.5], ["In", "2c", 0.5, 0, 0.5]], "relaxed_in": "r²SCAN", "starting_structure": "a calculated one from the Alexandria database"}, "ground_state": {"method": "r²SCAN", "program": "our DFT code", "energy_above_hull_meV_per_atom": 14, "magnetic_order": "none"}, "run_times": {"this_property": ["Our DFT code, r²SCAN single point with Bader charges (12 atoms, 540 k-points): 13 s on 16 vCPUs (AMD EPYC)."]}}